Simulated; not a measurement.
{"formula": "Ca2InGa", "space_group": "P4/mmm", "property": "orbital make-up of the electronic states", "method": {"name": "r²SCAN, with Löwdin's projections of the states", "program": "our DFT code", "known_error": "In our tests on 61 crystals, our DFT code and VASP agreed within 0.05 eV on a centre and 1 point on a share nine times in ten, but another choice of orbitals often changes a share by 10 to 60% of itself, and typically moves a centre by 0.1 eV, or by 0.3 for an early metal's d and 0.7 for a metal's p."}, "notes": ["Our DFT code projects the states on free atoms' orbitals, made orthogonal by Löwdin's method, and our own script averages over energy, so counts and shares are approximate.", "A shell's centre is the mean energy of the middle 80% of its filled states, over all its element's atoms, and its marks are the means around their 10% and 90% points. Its count includes its share of the bonds, so a formally empty shell has one too.", "Energies are from the Fermi level, and states are counted down to −17 eV. A shell may have gaps between its marks, so its centre is a mean and needn't be a level. Weight in a distant band can pull a mark far out, and the centre too.", "Densities of states are of both spins, and are converged to about 5%, except beside narrow peaks and in dips. Those at the Fermi level are averaged over about 0.1 eV, so beside a steep edge they take in its tail.", "The rest of the states lies in shells that aren't named, such as most elements' outer s, or in no orbital, as between the atoms. Most metals' empty p shells aren't projected on, so their neighbours' counts and shares take in part of that weight.", "The empty d shell of Ca is projected on for the shares, and not for the counts.", "The d shell of Ca is wide enough to take in part of the neighbours' states, so its weight at the Fermi level can be too high.", "These states are calculated without spin–orbit coupling, which would split In 5p."], "values": {"filled_shells": {"In 5s": {"electrons_per_atom": 1.6, "centre_eV": -5.37, "lower_mark_eV": -6.8, "upper_mark_eV": -2.6}, "In 5p": {"electrons_per_atom": 2.7, "centre_eV": -1.59, "lower_mark_eV": -4.5, "upper_mark_eV": -0.4}, "Ga 4s": {"electrons_per_atom": 1.6, "centre_eV": -5.79, "lower_mark_eV": -7.0, "upper_mark_eV": -2.9}, "Ga 4p": {"electrons_per_atom": 2.7, "centre_eV": -1.47, "lower_mark_eV": -4.1, "upper_mark_eV": -0.4}}, "states_at_the_fermi_level_per_eV_per_atom": 0.45, "mean_states_per_eV_per_atom_in_ranges_from_the_fermi_level": {"−1.5 to 0 eV": 0.59, "−0.3 to 0 eV": 0.47, "0 to 0.3 eV": 0.45, "0 to 1.5 eV": 0.46}, "shares_at_the_fermi_level_percent": {"Ca 3d": 35, "Ga 4p": 30, "In 5p": 26, "In 5s": 2, "Ga 4s": 2, "the rest": 4}, "states_at_the_fermi_level_per_eV_per_atom_of_its_element": {"Ca 3d": 0.32, "In 5s": 0.044, "In 5p": 0.47, "Ga 4s": 0.043, "Ga 4p": 0.55}}, "structure": {"cell": {"a": 5.303, "c": 3.756}, "sites": [["Ca", "2e", 0, 0.5, 0.5], ["In", "1a", 0, 0, 0], ["Ga", "1c", 0.5, 0.5, 0]], "relaxed_in": "r²SCAN", "starting_structure": "a calculated one from the Alexandria database"}, "ground_state": {"method": "r²SCAN", "program": "our DFT code", "energy_above_hull_meV_per_atom": 49, "magnetic_order": "none"}, "notes_on_the_results": {"notes": ["Within 1.5 eV of the Fermi level the density of states, per eV and atom and averaged over about 0.1 eV, is highest (1.04) at the lower end of that range. Within 1.5 eV of the Fermi level it is lowest (0.33) at −0.35 eV."]}, "run_times": {"this_property": ["Our DFT code, r²SCAN single point with density of states, 2 runs (4 atoms, 490 k-points, 3,042-point k-mesh for the density of states): 22 s each on 4 vCPUs (AMD EPYC).", "Of these, the runs added for the analysis of the shells (methods run: r²SCAN) used 88 vCPU-seconds.", "Of these, the runs added for the analysis of the Fermi level (methods run: r²SCAN) used 88 vCPU-seconds.", "A calculation may also rest on runs that weren't added for it."]}}